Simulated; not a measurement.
{"formula": "BaMg2IrZn", "space_group": "P4/mmm", "property": "Mössbauer parameters", "of": {"nucleus": "193Ir"}, "method": {"name": "r²SCAN", "program": "dft", "known_error": "These runs use's own PAW data, which differ from the ground state's."}, "notes": ["Spin–orbit coupling is left out, which can move the gradients at and beside Ir. In our tests it moved some heavy elements' by next to nothing, and Bi's in Bi₂Se₃ by over half."], "structure": {"cell": {"a": 5.049, "c": 4.993}, "sites": [["Ba", "1a", 0, 0, 0], ["Mg", "2e", 0, 0.5, 0.5], ["Ir", "1d", 0.5, 0.5, 0.5], ["Zn", "1c", 0.5, 0.5, 0]], "relaxed_in": "r²SCAN", "starting_structure": "a calculated one from the Alexandria database"}, "values": {"sites": {"Ir": {"isomer_shift_mm_per_s": 0.55, "quadrupole_splitting_mm_per_s": -1.89, "Vzz_1e21_V_per_m2": -12.2, "asymmetry": 0, "Vzz_axis": "along c (towards a neighbouring Zn)"}}}, "ground_state": {"method": "r²SCAN", "program": "dft", "energy_above_hull_meV_per_atom": null, "magnetic_order": "none"}, "notes_on_the_results": {"notes": ["The parameters are for atoms at rest. Velocities are for the γ ray of 73 keV. The splitting has the sign of eQVzz, for the ground level's tabulated quadrupole moment Q of +751 mb (Stone, IAEA, INDC(NDS)-0833, 2021).", "By Löwdin's projections in the DFT code, Ir's d orbitals hold 8.73 electrons, and dxy + dx²−y² − (dxz + dyz)/2 − dz² is +0.10, with z along the axis of Vzz. These counts move charge from anions to cations, so they compare only between sites with like neighbours, and to about 0.03 electron. A positive imbalance makes Vzz more positive, but uneven p orbitals, which aren't counted, often outweigh it.", "The isomer shift is against Ir metal, from the density at the nucleus by a straight line that is fitted to the measured shifts of 7 sites. So few sites make the known error itself unsure, and five of them are complex ions, which we calculated in salts of our own choice.", "The remaining notes are on the crystal's structure and ground state.", "We don't give the energy above the hull, which is in doubt."]}, "run_times": {"this_property": ["r²SCAN single point with electric field gradients (5 atoms, 3,168 k-points): 32 s on 4 vCPUs (Intel Xeon).", "r²SCAN single point with electric field gradients on a coarser k-mesh as a check (5 atoms, 1,458 k-points): 38 s on 4 vCPUs (Intel Xeon).", "r²SCAN single point (5 atoms, 686 k-points): 14 s on 4 vCPUs (AMD EPYC).", "Together these used 5.6 vCPU-minutes."]}}